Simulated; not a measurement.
{"formula": "ScHf3N4", "space_group": "Pm-3m", "property": "surface energy and work function", "of": {"face": "(1 0 0)", "terminations": ["ScHfN2, with Hf2N2 at 2.26 Å beneath it as cut", "Hf2N2, with ScHfN2 at 2.26 Å beneath it as cut"]}, "method": {"name": "r²SCAN on a slab", "program": "dft", "known_error": "In our r²SCAN tests, work functions were 0.2 eV too low on average and up to 0.7 (37 faces of 16 crystals), and five elements' mean surface energies within 21% of measurement; compounds' are untested."}, "notes": ["The surface stress is rough: in our test on one face of a metal, it went from 0.8 to 1.9 N/m with the mesh and the thickness.", "The cut breaks 19.6 Hf–Hf (3.19 Å), 19.6 Sc–Hf (3.19 Å), 14.7 Hf–N (2.26 Å) and 4.9 Sc–N (2.26 Å) bonds per nm², for the two new faces together.", "The slab's two sides differ, so its energy and stress are their means, and any pair of numbers is in the order of the terminations.", "The slab is bare and stoichiometric. A learned potential (PET-OMat) chose its cut and starting positions, from which r²SCAN relaxed it, with its middle held. A reconstruction may have been missed, and no other thickness was tried.", "The values leave out spin–orbit coupling."], "caution": "Some of these results are doubtful; see the notes after them.", "structure": {"cell": {"a": 4.513}, "sites": [["Sc", "1a", 0, 0, 0], ["Hf", "3c", 0, 0.5, 0.5], ["N", "1b", 0.5, 0.5, 0.5], ["N", "3d", 0.5, 0, 0]], "relaxed_in": "r²SCAN", "starting_structure": "a calculated one from the Alexandria database", "slab": {"atoms": 24, "thickness_A": 13.5, "surface_cell": {"a": 4.51, "b": 4.51, "gamma": 90.0}}}, "values": {"mean_surface_energy_J_per_m2": 1.62, "work_function_eV": [1.84, 1.98], "mean_tensile_surface_stress_averaged_over_directions_N_per_m": 3.7, "outer_atoms_move_out_from_slab_middle_A": [{"Sc": -0.04, "Hf": -0.12, "N": 0.01}, {"Hf": -0.13, "N": 0.06}]}, "ground_state": {"method": "r²SCAN", "program": "dft", "energy_above_hull_meV_per_atom": 7, "magnetic_order": "none"}, "notes_on_the_results": {"notes": ["The final run, on a finer mesh than the relaxation's, leaves forces of up to 0.14 eV/Å, so the moves are rough."]}, "run_times": {"this_property": ["The learned potential PET-OMat, first guess at the structure, which DFT may not use (8 atoms): 10 s on 4 vCPUs (AMD EPYC).", "The learned potential PET-OMat, screening and relaxations of candidate slabs, 3 runs (at most 112 atoms): from 26 s to 41 s (both of those: 1 face) on 16 vCPUs (AMD EPYC), summing to 1.8 min.", "r²SCAN relaxation in a fixed cell (24 atoms, 64 k-points, cell with vacuum, 6 steps): 53 s on 4 vCPUs (Intel Xeon 6975P-C).", "r²SCAN single point, 2 runs: 14 s (8 atoms, 2,160 k-points) and 2.2 min (24 atoms, 144 k-points, cell with vacuum) on 4 vCPUs.", "r²SCAN relaxation in a fixed cell, 3 runs (cell with vacuum): from 48 s (32 atoms, 48 k-points, 6 steps) to 2.3 min (48 atoms, 32 k-points, 7 steps) on 16 vCPUs (AMD EPYC), summing to 5.1 min.", "r²SCAN single point, 3 runs (cell with vacuum): from 50 s (32 atoms, 108 k-points) to 2.4 min (48 atoms, 72 k-points) on 16 vCPUs (AMD EPYC), summing to 5.0 min.", "r²SCAN single point, 2 runs (8 atoms): 66 s (2,268 k-points) and 68 s (2,376 k-points) on 4 vCPUs (AMD EPYC).", "Together these used 3.5 vCPU-hours.", "These runs were for 4 cuts of its faces together."]}}